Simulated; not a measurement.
{"property": "adsorption energy", "adsorbate": "MeSO3H", "adsorbate_name": "methanesulfonic acid", "adsorbate_formula": "CH4O3S", "surface": "Ru(0001), with a quarter layer of O in hcp hollows (2×2)", "series": ["Adsorption of MeSO3H on metals with adsorbed O, changing the metal, with its usual cover of O", "Adsorption of MeSO3H on the metals, nitrides and oxides that meet in selective deposition, changing the surface", "Adsorption of MeSO3H on Ru(0001), changing how the surface is ended"], "definition": "The energy of the slab with one adsorbate, less those of the relaxed clean slab and the free adsorbate, so that a negative one means binding. It has no zero-point, thermal or spin–orbit term.", "method": "Plane-wave PAW DFT, with a dipole correction and Gaussian smearing of 0.2 eV, extrapolated to none. r²SCAN+rVV10 relaxed the slabs at a cutoff of 570 eV with a shifted 2×2 mesh, and their energies are single points with a shifted 3×3 mesh. rev-vdW-DF2 and vdW-DF2 each relaxed the lowest structure and its references again, with no search of its own (so a looser form may be lower in it) and with the slab scaled to its own lattice, at 510 eV (570 for vdW-DF2). The free adsorbate is in a box, at Γ with 0.01 eV of smearing, relaxed from a conformer that the learned potential OrbMol chose. The DFT code's cutoffs are the middle of a smooth edge, and its single points have its search for lower electronic states. The slab's runs have no spin.", "slab": "The slab was cut from the bulk crystal, with 4 atomic layers. The lowest 2 are held at the bulk's places. Its cell has 64 Ru and 4 O, and one adsorbate on one side, which is 0.99 per nm².", "search": "The learned potential PET-MAD with D3 and another learned potential proposed poses from 240 starts and 48 further moves. DFT took a few steps in 13 trials, and went on to relax 5. The search was for the whole molecule, and didn't look for its reactions, whose products may lie much lower. Starts were put in contact, so a barrier may lie between the gas and a structure here.", "known_errors": "This sort of face wasn't checked against measurements. On others r²SCAN+rVV10 mostly bound small adsorbates too strongly, with mean errors of 23% for atoms, radicals and CO on bare metals, 31% for other molecules there and 41% on bare conducting compounds. Against the RPA on its own structures, on Cu, Ru, Mo and TiN, r²SCAN+rVV10 bound molecules more strongly by 0.42 eV on average (44%, in 38 cases), and atoms and radicals by 0.45 eV (12%, in 17). rev-vdW-DF2 did so by 21% and 13%. In 70 random cases, two searches that were at least as thorough as this one differed by over 0.05 eV in five (by up to 1.2 eV, or about 50%), and in a sixth only one of them found a minimum with the molecule whole. So a lower structure is missed in a few per cent or more. In 25 cases, 1.3 to 2 times the area moved the energy by 0.02 eV on average (1%), and 0.19 at most. On ten metallic faces two more held layers moved CO's and O's energies by 0.06 eV on average (2%), and by 0.13 at most.", "adsorption_energy_eV": {"r²SCAN+rVV10": -1.41, "rev-vdW-DF2": -1.18, "vdW-DF2": -0.99}, "agreement": "The 3 functionals agree on the sign. They span 0.42 eV, or 30% of r²SCAN+rVV10's value.", "lower_product_from_another_start": {"about": "So in r²SCAN+rVV10 the whole adsorbate is at best metastable. The barrier to this wasn't calculated and may be high, and other products may lie lower.", "binding": "It is split into CH3O3S (bonded to the surface's Ru) and H (bonded to the surface's O). Within the adsorbate 1 O–H bond opened. Within the slab 2 Ru–O bonds opened and 1 Ru–O bond formed.", "energy_from_the_same_zero_eV": {"r²SCAN+rVV10": -2.14, "rev-vdW-DF2": -1.79, "vdW-DF2": -1.43}}, "log10_of_the_desorption_rate_per_s": {"about": "Only an estimate, which takes the binding energy for the barrier. Its prefactor of 1e16 per second is assumed, and could be off by two or three powers of ten. Each 0.1 eV of error in the energy is about another, and r²SCAN+rVV10 mostly binds too strongly, so the true rate is probably higher, and may lie outside the range. A reaction may come first.", "150 °C": {"r²SCAN+rVV10": -1, "range_over_the_functionals": [-1, 4]}, "300 °C": {"r²SCAN+rVV10": 4, "range_over_the_functionals": [4, 7]}}, "in_r²SCAN+rVV10": {"geometry": {"about": "A bond here is a distance within 0.4 Å of the sum of two covalent radii, or 0.3 Å with H.", "binding": "1 of its O is bonded to 1 Ru of the surface. It donates 1 hydrogen bond.", "bonds_to_the_surface": {"adsorbate O (which had bonds to 1 S) to surface Ru": {"ang": [2.17], "bond_index_ICOBI": [0.21]}}, "hydrogen_bonds_ang": [{"adsorbate O–H···O": 1.52}], "height_of_its_lowest_O_over_the_outermost_O_ang": 0.97, "its_most_changed_bonds_free_and_adsorbed_ang": {"S–O": [[1.607, 1.548], [1.424, 1.467], [1.432, 1.42]], "O–H": [[0.967, 1.023]]}, "largest_move_in_the_slab_but_for_H_ang": {"O": 0.07}, "shortest_distance_to_its_periodic_images_ang": 7.11}, "parts_of_the_energy_eV": {"straining_the_slab": 0.06, "straining_the_adsorbate": 0.25, "joining_the_two_in_those_shapes": -1.72}, "rVV10's_term_within_the_whole_eV": -0.41, "bader_charges_e": {"net_on_the_adsorbate's_atoms": 0.01, "at_its_closest_bonds_before_and_after": {"adsorbate O (which had bonds to 1 S)": [-1.37, -1.39], "surface Ru": [-0.01, 0.18]}}, "dipole_of_the_free_adsorbate_debye": 3.8, "work_function_clean_and_covered_eV": [5.29, 5.21], "d_band_centre_of_the_clean_site_from_the_fermi_level_eV": {"Ru": -1.64}, "structure": {"about": "In Å, from the slab's nearest atom, with z along the outward normal.", "cell_ang": [[10.788, 0.0, 0.0], [-5.394, 9.343, 0.0], [0.0, 0.0, 28.0]], "adsorbate": ["C 1.26 2.99 2.44", "S 2.16 1.49 2.24", "O 2.80 1.53 0.92", "O 3.03 1.30 3.35", "O 1.08 0.39 2.27", "H 0.52 3.07 1.64", "H 1.97 3.81 2.38", "H 0.77 2.96 3.41", "H 0.61 0.24 1.37"], "nearest_atoms_of_the_slab": ["O 0.00 0.00 0.00", "Ru 2.66 1.54 -1.24", "O 2.67 4.65 -0.06", "Ru 1.40 -0.85 -1.21", "Ru -0.04 1.64 -1.21", "Ru 1.24 3.85 -1.20", "O 5.37 -0.02 -0.08", "Ru 5.38 1.64 -1.20", "Ru 3.94 -0.84 -1.20", "Ru 4.11 3.84 -1.20", "Ru -1.29 3.83 -1.19", "Ru -1.45 -0.83 -1.18"]}}, "as_the_other_functionals_relaxed_it": {"rev-vdW-DF2": {"lattice_longer_by_percent": 0.5, "bond_from_its_O_to_Ru_ang": 2.18}, "vdW-DF2": {"lattice_longer_by_percent": 3.6, "bond_from_its_O_to_Ru_ang": 2.31}}, "orbital_levels_from_the_vacuum_eV": {"about": "An empty level within 1.2 eV of the vacuum is left out.", "r²SCAN+rVV10": {"free_adsorbate": {"highest_filled": -7.95}}}, "runs_below": "They are those on the slab with its adsorbate, and any that ran out of memory. The references' had like inputs, and are left out with their warnings. The first steps were stopped after six on purpose, which the DFT code can call a failure.", "run_times": ["relaxations with a learned potential, and not DFT (77 atoms): 58 s on one shared H100.", "search for poses with the learned potential PET-MAD-S 1.6.0 and D3 (77 atoms): 1,033 s on 16 vCPUs (AMD EPYC).", "r²SCAN+rVV10 first steps from several poses in the DFT code, 4 runs (77 atoms): 490 to 1,095 s each on 8 vCPUs (AMD EPYC).", "r²SCAN+rVV10 relaxation, 4 runs (77 atoms): 355 to 537 s each on 8 vCPUs (AMD EPYC).", "r²SCAN+rVV10 single point, 3 runs (77 atoms): 420 to 834 s each on 8 vCPUs (AMD EPYC).", "rev-vdW-DF2 relaxation, 2 runs (77 atoms): 160 to 287 s each on 8 vCPUs (AMD EPYC).", "rev-vdW-DF2 single point, 2 runs (77 atoms): 111 to 123 s each on 8 vCPUs (AMD EPYC).", "vdW-DF2 relaxation, 2 runs (77 atoms): 259 to 349 s each on 8 vCPUs (AMD EPYC).", "vdW-DF2 single point, 2 runs (77 atoms): 113 to 143 s each on 8 vCPUs (AMD EPYC)."]}